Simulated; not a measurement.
{"reaction": "Mo(iPr)F5 → MoF5 + iPr", "what": "Loss of iPr from pentafluoro(isopropyl)molybdenum as a radical, in the gas", "ligands": {"iPr": "isopropyl"}, "about": "Each species is calculated as one uncharged molecule in vacuum, in its lowest form found, whatever its form in a real solid, liquid or vapour. Molecules are chosen to fill series, and some have never been made.", "series": ["Loss of X from MoF5X as a radical, in the gas"], "method": {"program": "The DFT code, in Gaussian basis sets, with all electrons and scalar relativity (X2C).", "structures": "Shapes, conformers and spins were searched with the learned potential OrbMol-v2. The lowest few of each spin were then relaxed in PBE0-D3(BJ), which also gave the harmonic vibrations. That used x2c-TZVPPall on C and H, and the energies' basis on other atoms.", "energies": "Single points on those structures, each with a search for lower electronic states, in x2c-TZVPPall (quadruple zeta from K on) with added diffuse functions, and with no counterpoise correction. Open shells are unrestricted, and so is a singlet where that lowers it. Each species has the spin that is lowest in ωB97M-V, which is the main method. ωB97M(2) is a double hybrid. Its second-order term can fail badly for a partly filled d shell, above all in the first row.", "CCSD(T)": "On restricted Hartree–Fock orbitals, in x2c-TZVPPall, plus MP2's change on going to x2c-QZVPPall with added diffuse functions. Hf to Hg instead have cc-pwCVTZ-PP and cc-pwCVQZ-PP, with core potentials. The valence is correlated, with any shells just under it, and the rest is frozen. It isn't extrapolated to a complete basis.", "thermal_terms": "An ideal gas at 1 bar, of rigid rotors with PBE0-D3(BJ)'s unscaled harmonic vibrations. The entropy of modes under about 100 cm⁻¹ is damped by Grimme's formula. Only one conformer counts, so entropies and free energies of floppy molecules are rough. All the methods share these terms, and the spin–orbit shift.", "charges_and_bond_orders": "Intrinsic charges and spin populations come from the DFT code's own form of intrinsic atomic orbitals, and bond orders are Wiberg–Mayer indices in similar orbitals.", "spin_orbit_coupling": "Its shift is that of self-consistent two-component PBE0, in a triple-zeta basis with spin–orbit core potentials on heavy atoms. A light degenerate radical has its first-order lowering instead, and a free F, Cl or Br atom has its hydride's shift plus that lowering (an atom's from the DFT code's built-in PBE atom)."}, "check_against_measurements": "On 30 measured transition metals' bond enthalpies (nearly all to F, Cl or methyl, and none of them to Zr or Hf), ωB97M-V is off by a mean of 18 kJ/mol (4.8%), and passes the marks that were set beforehand. Its changes between like molecules are 23% off, and 47 of the 49 clear ones have the right sign. The other methods' mean errors are PBE0-D3(BJ) 3.7%, r²SCAN-D4 6.2%, ωB97M(2) 5.3%, CCSD(T) 3.8% on 25. CCSD(T)'s leaves out 1 case with a free Cu atom or opposed spins, withheld by a rule made after this check showed that such values can be far off.", "check_of_the_search": "Of 139 random reactions that were searched again, with 2.5 times the effort and other random starts, 0 of 263 species and 2 of 32 saddles came out over 4 kJ/mol lower. The largest fall in a barrier was 41 kJ/mol (13%). The reaction enthalpies moved by a mean of 0.1 kJ/mol (0.04%). That leaves out 1 whose repeat hadn't ended.", "products_less_reactants": {"enthalpy_at_298_K_kJ_per_mol": {"ωB97M-V": 99.4, "PBE0-D3(BJ)": 100.3, "r²SCAN-D4": 121.2, "ωB97M(2)": 115.3, "CCSD(T)": 122.1}, "agreement": "The 5 values agree on its sign. They span 23 kJ/mol, or 23% of ωB97M-V's.", "its_parts_kJ_per_mol": {"ωB97M-V electronic energy": 113.4, "spin–orbit shift": -1.0, "PBE0-D3(BJ) zero-point energy": -18.0, "heating to 298 K": 4.9}, "PBE0-D3(BJ)_entropy_at_298_K_J_per_mol_K": 206, "ωB97M-V_Gibbs_energy_at_1_bar_kJ_per_mol": {"298 K": 38, "500 K": -3, "700 K": -43}, "D3(BJ)_dispersion's_part_of_PBE0's_value_kJ_per_mol": 17.2}, "the_broken_bond_in_PBE0-D3(BJ)": {"ligand": "iPr", "distances_Å": {"Mo–C": 2.154}, "bond_order": 0.81, "relaxed_force_constant_N_per_m": 131, "ligand's_intrinsic_charge_e": 0.03, "ligand's_Bader_charge_e": 0.04, "electronic_energy_to_part_the_unrelaxed_fragments_kJ_per_mol": 219, "their_relaxation_afterwards_kJ_per_mol": {"the rest": -85, "the ligand": -19}}, "ceilings_on_the_rate": {"method": "A rough ceiling, as no path was searched: the equilibrium constant, times the rate at which the two products would rejoin if every collision of hard spheres 5 Å across did so, and at most kT/h. A barrier to rejoining, a change of spin or the need to line up makes the real rate lower, perhaps by powers of ten. It's the forward rate alone, in the high-pressure limit, so a small molecule at a reactor's pressure can be far slower, and a surface far faster. The rates aren't checked against measurements, and an error of 10 kJ/mol changes one 8-fold at 300 °C. The methods share their entropies, whose error can be tenfold too, and isn't in the spread.", "200 °C": {"log10_of_the_rate_per_s": {"ωB97M-V": 9.5, "PBE0-D3(BJ)": 9.4, "r²SCAN-D4": 7.1, "ωB97M(2)": 7.8, "CCSD(T)": 7.0}, "spread_across_methods_in_powers_of_ten": 2.5, "in_ωB97M-V": {"set_by": "the products' parting", "ΔH_kJ_per_mol": 98, "log10_of_the_prefactor_of_exp(−ΔH/RT)_per_s": 20.4}}, "300 °C": {"log10_of_the_rate_per_s": {"ωB97M-V": 11.4, "PBE0-D3(BJ)": 11.3, "r²SCAN-D4": 9.4, "ωB97M(2)": 9.9, "CCSD(T)": 9.3}, "spread_across_methods_in_powers_of_ten": 2.1, "in_ωB97M-V": {"set_by": "the products' parting", "ΔH_kJ_per_mol": 97, "log10_of_the_prefactor_of_exp(−ΔH/RT)_per_s": 20.2}}, "400 °C": {"log10_of_the_rate_per_s": {"ωB97M-V": 12.6, "PBE0-D3(BJ)": 12.5, "r²SCAN-D4": 10.9, "ωB97M(2)": 11.4, "CCSD(T)": 10.9}, "spread_across_methods_in_powers_of_ten": 1.8, "in_ωB97M-V": {"set_by": "the products' parting", "ΔH_kJ_per_mol": 96, "log10_of_the_prefactor_of_exp(−ΔH/RT)_per_s": 20.1}}}, "species": [{"species": "Mo(iPr)F5", "name": "pentafluoro(isopropyl)molybdenum", "formula": "C3H7F5Mo", "spin": "singlet", "starts_relaxed": {"by the learned potential": 24, "by DFT, until clearly higher": 1}, "in_PBE0-D3(BJ)": {"bonds_to_the_centre": [{"ligand": "iPr", "count": 1, "distances_Å": {"Mo–C": 2.154}, "bond_order": 0.81, "relaxed_force_constant_N_per_m": 131, "ligand's_intrinsic_charge_e": 0.03}, {"ligand": "F", "count": 4, "distances_Å": {"Mo–F": 1.837}, "bond_order": 0.8, "relaxed_force_constant_N_per_m": 393, "ligand's_intrinsic_charge_e": -0.43}, {"ligand": "F", "count": 1, "distances_Å": {"Mo–F": 1.853}, "bond_order": 0.75, "relaxed_force_constant_N_per_m": 320, "ligand's_intrinsic_charge_e": -0.45}], "angles_degrees": {"C–Mo–F": [77, 80, 83, 123, 136], "F–Mo–F": [80, 81, 84, 94, 125, 131, 142, 149]}, "centre's_charge_e": {"intrinsic": 2.14, "Bader": 2.89}, "dipole_moment_D": 3.64, "highest_filled_level_eV": -8.56, "orbital_gap_eV": 4.16, "zero_point_energy_kJ_per_mol": 278.0, "entropy_at_298_K_J_per_mol_K": 444, "strongest_harmonic_infrared_bands_[cm⁻¹,km/mol]": [[633, 59], [698, 172], [714, 216], [724, 232], [1171, 70]], "atoms_Å": "Mo 0.000 0.000 0.000; C 1.537 -2.412 1.132; C 1.653 -1.379 0.045; C 1.721 -1.922 -1.366; H 0.704 -3.092 0.958; H 2.456 -3.006 1.152; H 1.427 -1.953 2.115; H 2.468 -0.684 0.243; H 1.655 -1.142 -2.129; H 2.698 -2.399 -1.501; H 0.949 -2.667 -1.552; F -0.814 -1.634 -0.205; F -0.897 0.427 -1.550; F 1.244 1.107 -0.788; F -1.437 0.361 1.079; F 0.871 0.571 1.532"}}, {"species": "MoF5", "name": "molybdenum pentafluoride", "formula": "F5Mo", "spin": "doublet", "⟨S²⟩_in_ωB97M-V": 0.752, "starts_relaxed": {"by the learned potential": 16, "by DFT, until clearly higher": 6}, "in_PBE0-D3(BJ)": {"bonds_to_the_centre": [{"ligand": "F", "count": 2, "distances_Å": {"Mo–F": 1.809}, "bond_order": 0.88, "relaxed_force_constant_N_per_m": 308, "ligand's_intrinsic_charge_e": -0.41}, {"ligand": "F", "count": 2, "distances_Å": {"Mo–F": 1.863}, "bond_order": 0.75, "relaxed_force_constant_N_per_m": 431, "ligand's_intrinsic_charge_e": -0.48}, {"ligand": "F", "count": 1, "distances_Å": {"Mo–F": 1.789}, "bond_order": 0.9, "relaxed_force_constant_N_per_m": 513, "ligand's_intrinsic_charge_e": -0.38}], "angles_degrees": {"F–Mo–F": [89, 90, 91, 111, 124, 178]}, "centre's_charge_e": {"intrinsic": 2.16, "Bader": 2.9}, "centre's_intrinsic_spin_population": 0.84, "dipole_moment_D": 0.72, "highest_filled_level_eV": -8.03, "orbital_gap_eV": 3.21, "zero_point_energy_kJ_per_mol": 29.0, "entropy_at_298_K_J_per_mol_K": 363, "strongest_harmonic_infrared_bands_[cm⁻¹,km/mol]": [[218, 48], [236, 8], [660, 242], [703, 349], [776, 226]], "atoms_Å": "Mo 0.000 0.000 0.000; F -1.335 -0.711 -0.993; F 1.244 -0.888 -1.066; F 0.786 1.570 -0.342; F -1.269 0.837 1.077; F 0.437 -1.081 1.383"}}, {"species": "iPr", "name": "isopropyl radical", "formula": "C3H7", "smiles": "C[CH]C", "spin": "doublet", "⟨S²⟩_in_ωB97M-V": 0.754}], "run_times": ["search over shapes, conformers and spins, with the learned potential OrbMol-v2, 3 runs (6 to 16 atoms): 12 to 93 s each on 4 vCPUs (AMD EPYC, Intel Xeon).", "PBE0-D3(BJ) relaxations and vibrations, in the DFT code (16 atoms): 324 s on 8 vCPUs (AMD EPYC).", "single points in four functionals, with PBE0's charges and bond orders, in the DFT code (16 atoms): 233 s on 8 vCPUs (AMD EPYC).", "PBE0-D3(BJ) relaxations and vibrations, in the DFT code, 2 runs (6 to 10 atoms): 15 to 1,062 s each on 4 vCPUs (AMD EPYC).", "single points in four functionals, with PBE0's charges and bond orders, in the DFT code, 2 runs (6 to 10 atoms): 28 to 83 s each on 4 vCPUs (AMD EPYC).", "PBE0 single points without and with spin–orbit coupling, in the DFT code (16 atoms): 24 s on 8 vCPUs (AMD EPYC).", "CCSD(T) in a triple-zeta basis, and MP2 in a quadruple-zeta one, in the DFT code (16 atoms): 863 s on 16 vCPUs (AMD EPYC).", "PBE0 single points without and with spin–orbit coupling, in the DFT code, 2 runs (6 to 10 atoms): 13 to 39 s each on 4 vCPUs (AMD EPYC).", "CCSD(T) in a triple-zeta basis, and MP2 in a quadruple-zeta one, in the DFT code, 2 runs (6 to 10 atoms): 24 to 428 s each on 8 vCPUs (AMD EPYC).", "PBE0-D3(BJ) single points of the two unrelaxed fragments, in the DFT code (6 atoms): 12 s on 4 vCPUs (AMD EPYC)."]}